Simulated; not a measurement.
{"material": "amorphous Lu₀.₇Sn₀.₃O₁.₆₅ on GaN", "family": "amorphous insulators on GaN and silicon carbide", "design": {"channel": "GaN", "host": "Lu", "guest": "Sn", "share": 0.3, "nitrogen": 0}, "what": "one cell of amorphous Lu₀.₇Sn₀.₃O₁.₆₅", "formula": "Lu28Sn12O66", "method": "Quenched from the melt with the learned potential PET-MAD, which also gave the vibrations, and relaxed with its cell in r²SCAN (our DFT code). The gap with vibrations is from one snapshot, so its difference from the gap at rest is noisy. A gap is at Γ. It passes over one filled level for every 20 anions, and up to as many empty ones that are spread over fewer than ten atoms. The optical permittivity is from r²SCAN in VASP.", "check_against_measurements": {"summary": "Barriers for holes were compared with 18 photoemission values from three groups, mostly of simple oxides on GaN. A change of insulator within one group's values was 0.63 eV off, against 1.03 eV for predicting no change, but among the metal oxides alone it was hardly better than predicting no change. Barriers for electrons failed the same check (1.6 eV off, no better than no change), and oxynitrides, the interface's own dipole and the other properties are unchecked.", "properties": {"barrier for holes": {"bar": "missed, with an error in a change of 0.63 eV, where 0.5 was allowed and predicting no change gives 1.03", "least_change_taken_as_resolved": "0.65 eV"}}, "failed": {"barrier for electrons": "an error in a change of 1.63 eV, against a bar of 0.50 and 1.60 for predicting no change"}}, "known_limit": "Against 12 measured cases on GaN and SiC, ten of this method's conduction edges were within about 0.8 eV, as often high as low. MgO's was about 3 eV too low, and that of an oxide of Al and Ti 1.5 eV too high. So a change in the barrier for electrons between insulators was no better than predicting none.", "caveats": ["By our own rule, a cell is partly crystallised if its cations' strongest Bragg peak is over half a perfect crystal's. Glassy ones have 0.15 to 0.4 of it, and some lie between.", "The hybrid's gaps of these glasses can miss those of real films by about 2 eV either way. Silica's is 9.9 eV against a measured 8.9 (Afanas'ev and Stesmans, 2000), and MgO's barriers on GaN are 2.3 eV for holes and 0.1 for electrons, against a measured 1.2 and 2.8 (Supardan and colleagues, 2019)."], "quench_ps": 13.8, "partly_crystallised": false, "density_g_cm3": 8.509, "optical_permittivity_zz": 3.868, "gap_ev": {"r2scan": 2.447, "hse06": 3.574, "dielectric_dependent_pbe0": 4.39, "dielectric_dependent_pbe0_with_vibrations": 4.116}, "cations": {"Lu": {"anions_around": 6.607, "median_bond_angstrom": 2.268}, "Sn": {"anions_around": 5.333, "median_bond_angstrom": 2.052}}, "largest_force_left_ev_angstrom": 0.032, "structure_from_learned_potential": {"lattice_angstrom": [[11.263, 0.0, 0.0], [0.0, 11.263, 0.0], [0.0, 0.0, 11.263]], "sites_fractional": [["Lu", 0.527, 0.094, 0.0922], ["O", 0.9721, 0.4361, 0.3539], ["O", 0.2244, 0.8546, 0.995], ["Lu", 0.1011, 0.9798, 0.9179], ["Sn", 0.7437, 0.8047, 0.3658], ["O", 0.9361, 0.0601, 0.257], ["O", 0.1866, 0.0743, 0.0689], ["Sn", 0.0225, 0.704, 0.7574], ["O", 0.6873, 0.3895, 0.252], ["O", 0.8375, 0.6319, 0.3562], ["O", 0.8252, 0.4624, 0.9123], ["O", 0.3228, 0.7192, 0.1865], ["O", 0.1364, 0.8215, 0.5106], ["O", 0.4622, 0.9145, 0.0765], ["Sn", 0.7935, 0.0532, 0.1463], ["Lu", 0.4013, 0.9134, 0.8853], ["Sn", 0.9747, 0.5742, 0.2332], ["O", 0.6946, 0.8512, 0.7134], ["Lu", 0.7867, 0.8858, 0.8877], ["Lu", 0.2536, 0.7734, 0.3683], ["O", 0.7786, 0.0533, 0.7663], ["Lu", 0.7427, 0.3902, 0.7383], ["Lu", 0.2311, 0.4694, 0.5745], ["Sn", 0.2202, 0.2137, 0.1703], ["O", 0.3739, 0.123, 0.2076], ["O", 0.1987, 0.7424, 0.7774], ["O", 0.9757, 0.881, 0.7965], ["Lu", 0.2872, 0.9373, 0.1574], ["O", 0.4658, 0.2779, 0.7423], ["O", 0.8337, 0.2609, 0.4202], ["O", 0.7013, 0.0409, 0.9911], ["O", 0.2516, 0.2553, 0.856], ["Lu", 0.9553, 0.2642, 0.2524], ["Lu", 0.3579, 0.1295, 0.4133], ["O", 0.7243, 0.9547, 0.4786], ["Sn", 0.509, 0.3712, 0.245], ["O", 0.6202, 0.5682, 0.7855], ["O", 0.4652, 0.0091, 0.7154], ["O", 0.2932, 0.9574, 0.3503], ["Lu", 0.5513, 0.8944, 0.5825], ["Lu", 0.9566, 0.253, 0.5662], ["O", 0.6203, 0.5423, 0.0521], ["Lu", 0.0993, 0.0039, 0.4142], ["Lu", 0.4148, 0.3223, 0.9153], ["Lu", 0.7174, 0.3715, 0.0636], ["Sn", 0.9579, 0.8687, 0.1965], ["O", 0.2467, 0.9888, 0.792], ["Lu", 0.0014, 0.681, 0.4781], ["O", 0.6688, 0.7713, 0.9854], ["O", 0.0594, 0.6, 0.8974], ["Sn", 0.0163, 0.453, 0.994], ["Lu", 0.3124, 0.1506, 0.7005], ["Lu", 0.2695, 0.5391, 0.2403], ["O", 0.6614, 0.26, 0.6131], ["Lu", 0.6671, 0.1439, 0.4275], ["O", 0.8106, 0.4996, 0.5982], ["O", 0.459, 0.1171, 0.9195], ["O", 0.9756, 0.0728, 0.5484], ["O", 0.7728, 0.8804, 0.2043], ["O", 0.1187, 0.322, 0.6469], ["O", 0.1387, 0.1841, 0.3297], ["O", 0.5104, 0.0608, 0.4938], ["O", 0.9256, 0.842, 0.3828], ["O", 0.8417, 0.2203, 0.0895], ["O", 0.8958, 0.4539, 0.1266], ["O", 0.3252, 0.2891, 0.5383], ["O", 0.6549, 0.1091, 0.2401], ["O", 0.1288, 0.5444, 0.1076], ["O", 0.3228, 0.3588, 0.2084], ["Lu", 0.5936, 0.1373, 0.7733], ["O", 0.4097, 0.7845, 0.4842], ["O", 0.9423, 0.7087, 0.1243], ["Sn", 0.4994, 0.6408, 0.4128], ["Sn", 0.4379, 0.6172, 0.7922], ["O", 0.1217, 0.8813, 0.2498], ["O", 0.6811, 0.2755, 0.8838], ["O", 0.8957, 0.287, 0.7417], ["O", 0.5292, 0.2987, 0.0821], ["O", 0.4689, 0.5453, 0.2459], ["O", 0.6463, 0.7292, 0.5052], ["O", 0.9242, 0.9574, 0.0333], ["O", 0.8422, 0.6927, 0.8281], ["O", 0.0828, 0.3091, 0.1137], ["O", 0.9031, 0.7551, 0.6166], ["Lu", 0.227, 0.6697, 0.9722], ["Lu", 0.2685, 0.8658, 0.6435], ["O", 0.115, 0.6339, 0.3302], ["O", 0.3487, 0.5049, 0.9038], ["O", 0.5873, 0.7467, 0.29], ["O", 0.5118, 0.2685, 0.3876], ["Lu", 0.7733, 0.4521, 0.4137], ["O", 0.3181, 0.5723, 0.425], ["Lu", 0.8601, 0.9452, 0.6269], ["Lu", 0.4957, 0.3582, 0.5686], ["Sn", 0.7281, 0.6135, 0.9368], ["Lu", 0.8449, 0.169, 0.8961], ["O", 0.5856, 0.4975, 0.4678], ["O", 0.4357, 0.783, 0.7204], ["O", 0.2415, 0.0487, 0.5546], ["O", 0.4192, 0.7189, 0.9405], ["Lu", 0.7374, 0.6706, 0.6575], ["O", 0.0847, 0.5876, 0.6237], ["O", 0.0276, 0.1427, 0.8626], ["Sn", 0.0849, 0.3027, 0.8198], ["Lu", 0.5192, 0.7179, 0.1096], ["O", 0.3949, 0.5132, 0.6542]]}, "structure_after_r2scan": {"lattice_angstrom": [[11.289, 0.074, -0.081], [0.074, 11.16, -0.077], [-0.081, -0.077, 11.432]], "sites_fractional": [["Lu", 0.5196, 0.097, 0.0998], ["O", 0.9554, 0.4325, 0.3807], ["O", 0.2344, 0.8583, 0.9875], ["Lu", 0.11, 0.9861, 0.9135], ["Sn", 0.7358, 0.8074, 0.369], ["O", 0.9348, 0.0519, 0.2537], ["O", 0.1888, 0.0745, 0.0694], ["Sn", 0.0167, 0.7123, 0.7471], ["O", 0.68, 0.3904, 0.2574], ["O", 0.8133, 0.6275, 0.3652], ["O", 0.8515, 0.4695, 0.9402], ["O", 0.3187, 0.7217, 0.1801], ["O", 0.125, 0.8188, 0.5065], ["O", 0.4659, 0.9147, 0.0782], ["Sn", 0.7908, 0.0508, 0.1407], ["Lu", 0.4041, 0.9111, 0.8864], ["Sn", 0.9416, 0.5651, 0.2579], ["O", 0.6972, 0.8602, 0.7157], ["Lu", 0.7918, 0.8942, 0.882], ["Lu", 0.2417, 0.7719, 0.3661], ["O", 0.7896, 0.0658, 0.7699], ["Lu", 0.7425, 0.4016, 0.7407], ["Lu", 0.2305, 0.4661, 0.5632], ["Sn", 0.2214, 0.2114, 0.1737], ["O", 0.3732, 0.1199, 0.215], ["O", 0.1826, 0.7303, 0.7974], ["O", 0.9785, 0.8934, 0.7886], ["Lu", 0.2876, 0.9305, 0.1564], ["O", 0.497, 0.2733, 0.7434], ["O", 0.8266, 0.2455, 0.401], ["O", 0.6957, 0.0479, 0.9838], ["O", 0.2609, 0.2649, 0.8149], ["Lu", 0.9522, 0.2581, 0.2586], ["Lu", 0.3518, 0.1266, 0.4156], ["O", 0.7198, 0.9578, 0.4786], ["Sn", 0.5031, 0.3747, 0.2467], ["O", 0.62, 0.5608, 0.7703], ["O", 0.4831, 0.0064, 0.7312], ["O", 0.2758, 0.9574, 0.3465], ["Lu", 0.5469, 0.8989, 0.5861], ["Lu", 0.9312, 0.2617, 0.5589], ["O", 0.6521, 0.5604, 0.0665], ["Lu", 0.0871, 0.0035, 0.4066], ["Lu", 0.4152, 0.3234, 0.9056], ["Lu", 0.7142, 0.3755, 0.0709], ["Sn", 0.9485, 0.8603, 0.1942], ["O", 0.251, 0.9863, 0.7877], ["Lu", 0.9913, 0.6725, 0.4815], ["O", 0.6856, 0.7802, 0.9838], ["O", 0.0886, 0.4607, 0.8632], ["Sn", 0.0208, 0.4455, 0.0186], ["Lu", 0.3374, 0.1376, 0.6921], ["Lu", 0.2613, 0.5433, 0.231], ["O", 0.6917, 0.3, 0.5805], ["Lu", 0.6614, 0.1441, 0.42], ["O", 0.8165, 0.5125, 0.6047], ["O", 0.4513, 0.1226, 0.9282], ["O", 0.9714, 0.079, 0.5445], ["O", 0.7667, 0.8781, 0.2037], ["O", 0.0999, 0.3303, 0.6119], ["O", 0.1342, 0.1844, 0.3255], ["O", 0.506, 0.0709, 0.5071], ["O", 0.9195, 0.8312, 0.3752], ["O", 0.8429, 0.2172, 0.0925], ["O", 0.8989, 0.4348, 0.1512], ["O", 0.3273, 0.2842, 0.5442], ["O", 0.654, 0.1053, 0.2363], ["O", 0.1346, 0.564, 0.0829], ["O", 0.3178, 0.3605, 0.2066], ["Lu", 0.6038, 0.1267, 0.813], ["O", 0.4001, 0.79, 0.4835], ["O", 0.9112, 0.6849, 0.1233], ["Sn", 0.4915, 0.6475, 0.4098], ["Sn", 0.4487, 0.6129, 0.7873], ["O", 0.1136, 0.869, 0.2386], ["O", 0.6954, 0.2893, 0.8895], ["O", 0.9048, 0.2975, 0.747], ["O", 0.5262, 0.3066, 0.0812], ["O", 0.4627, 0.55, 0.2436], ["O", 0.6395, 0.7323, 0.5095], ["O", 0.9217, 0.9486, 0.0319], ["O", 0.8646, 0.6918, 0.8401], ["O", 0.0856, 0.3118, 0.1161], ["O", 0.8974, 0.7615, 0.6151], ["Lu", 0.2481, 0.6691, 0.9691], ["Lu", 0.2578, 0.8584, 0.641], ["O", 0.0965, 0.6258, 0.3212], ["O", 0.362, 0.5079, 0.9017], ["O", 0.5795, 0.7551, 0.2933], ["O", 0.5046, 0.2681, 0.3846], ["Lu", 0.7531, 0.4393, 0.4317], ["O", 0.3065, 0.5766, 0.4171], ["Lu", 0.8589, 0.9552, 0.6266], ["Lu", 0.4976, 0.3577, 0.5704], ["Sn", 0.7875, 0.6355, 0.9911], ["Lu", 0.8587, 0.1829, 0.899], ["O", 0.5704, 0.5009, 0.4669], ["O", 0.4241, 0.7798, 0.7194], ["O", 0.2486, 0.0368, 0.5565], ["O", 0.434, 0.7193, 0.938], ["Lu", 0.7307, 0.6755, 0.6642], ["O", 0.0871, 0.5943, 0.6235], ["O", 0.0441, 0.1657, 0.8787], ["Sn", 0.092, 0.3036, 0.7819], ["Lu", 0.5312, 0.7235, 0.107], ["O", 0.3889, 0.509, 0.6528]]}, "run_times": ["r²SCAN and HSE06 on the channel's crystal in our DFT code (4 atoms): 11 s on 16 vCPUs (Intel Xeon).", "melt, quench and vibrations of the glass with PET-MAD, 6 runs (106 atoms): 995 to 1,423 s each on 4 vCPUs (Intel Xeon).", "r²SCAN relaxation of the glass in our DFT code, 6 runs (106 atoms): 436 to 1,672 s each on 16 vCPUs (AMD EPYC, Intel Xeon).", "levels of the glass in our DFT code, once with HSE06 and twice with dielectric-dependent PBE0, 6 runs (106 atoms): 531 to 968 s each on 16 vCPUs (AMD EPYC, Intel Xeon).", "melt and quench of the insulator on the channel with PET-MAD, 10 runs (283 atoms): 881 to 1,497 s each on 16 vCPUs (AMD EPYC).", "r²SCAN relaxation of the stack in our DFT code, 10 runs (373 atoms): 369 to 1,228 s each on 16 vCPUs (AMD EPYC, Intel Xeon)."]}